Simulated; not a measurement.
{"formula": "CsGa(SeO3)2", "space_group": "C2/m", "property": "effective masses", "method": {"name": "r²SCAN without spin–orbit coupling or phonons, as the bare bands' conductivity masses, averaged over each edge's carriers at 300 K", "program": "The DFT code and BoltzTraP2 26.3.1"}, "notes": ["A carrier's mass is the harmonic mean over directions.", "The distance to the next band is the least at one k-point, among the states within 0.1 eV of the edge.", "A density-of-states mass gives the effective density of states at 300 K, and can lie under the conductivity mass where a band isn't parabolic.", "Coordinates of k are in the reciprocal axes of the conventional cell.", "The remaining notes are on the crystal's structure and ground state.", "The gap in r²SCAN is typically 20 to 30% too narrow, by our tests."], "caution": "Some of these results are doubtful; see the notes after them.", "structure": {"cell": {"a": 13.901, "b": 5.495, "c": 18.398, "beta": 107.7}, "sites": [["Cs", "2a", 0, 0, 0], ["Cs", "2d", 0, 0.5, 0.5], ["Cs", "4i", 0.0495, 0, 0.7073], ["Ga", "4i", 0.299, 0, 0.6347], ["Ga", "4i", 0.3433, 0, 0.1279], ["Se", "4i", 0.2061, 0, 0.4543], ["Se", "4i", 0.2359, 0, 0.9445], ["Se", "4i", 0.2418, 0, 0.2666], ["Se", "4i", 0.4454, 0, 0.8196], ["O", "4i", 0.1799, 0, 0.5396], ["O", "4i", 0.346, 0, 0.018], ["O", "4i", 0.3449, 0, 0.2355], ["O", "4i", 0.4207, 0, 0.7229], ["O", "8j", 0.0344, 0.2763, 0.8479], ["O", "8j", 0.1332, 0.242, 0.4109], ["O", "8j", 0.2258, 0.2595, 0.6721], ["O", "8j", 0.2429, 0.26, 0.1076]], "relaxed_in": "r²SCAN", "starting_structure": "a measured one from the Crystallography Open Database"}, "values": {"electron_mass_mₑ": 4.2, "electron_masses_by_direction_mₑ": {"along b": 1.7, "normal to the ab plane": 10, "along a": 30}, "electron_density_of_states_mass_mₑ": 4.3, "effective_density_of_conduction_states_at_300_K_per_cm3": 2.2e+20, "conduction_bottom_at": "Γ", "distance_to_the_next_conduction_band_eV": 0.04, "hole_mass_mₑ": 13, "hole_masses_by_direction_mₑ": {"along b": 10, "along c": 14, "normal to the bc plane": 19}, "hole_density_of_states_mass_mₑ": 9.0, "effective_density_of_valence_states_at_300_K_per_cm3": 6.8e+20, "valence_top_at": "zone-boundary point k = (1, 0, 0)", "distance_to_the_next_valence_band_eV": 0.0}, "ground_state": {"method": "r²SCAN", "program": "dft", "energy_above_hull_meV_per_atom": 0, "magnetic_order": "none"}, "notes_on_the_results": {"notes": ["HSE06 puts the valence top at Γ, so the holes' masses may differ from these."], "on_the_method": {"known_error": "We have no test on bands as narrow as its electrons' and holes', whose masses depend strongly on the functional, and whose real carriers often hop as small polarons."}}, "run_times": {"this_property": ["r²SCAN single point with band energies, 5 runs (40 atoms, 15 k-points): from 21 s (bands at 35 k-points) to 2.2 min (bands at 320 k-points) on 16 vCPUs (AMD EPYC), summing to 7.1 min.", "BoltzTraP2, band interpolation and Boltzmann transport (40 atoms, 16 bands, 334 irreducible k-points): 6 s on 4 vCPUs (AMD EPYC).", "Together these used 1.9 vCPU-hours."]}}